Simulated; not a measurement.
{"formula": "KNaCaSn", "space_group": "F-43m", "property": "effective masses", "method": {"name": "r²SCAN without spin–orbit coupling or phonons, as the bare bands' conductivity masses, averaged over each edge's carriers at 300 K", "program": "The DFT code and BoltzTraP2 26.3.1", "known_error": "In our tests against HSE06 with spin–orbit coupling, r²SCAN's mean masses were 8% off for the electrons of 12 semiconductors and 13% off for the holes of nine, which were mostly too light."}, "notes": ["The distance to the next band is the least at one k-point, among the states within 0.1 eV of the edge.", "Spin–orbit coupling on its heavy atoms can change the masses markedly.", "Spin–orbit coupling splits a degenerate valence top, and in our tests on nine cubic crystals made the holes' density-of-states mass 1.8 times lighter.", "Coordinates of k are in the reciprocal axes of the conventional cell."], "values": {"electron_mass_mₑ": 0.33, "electron_density_of_states_mass_mₑ": 1.1, "effective_density_of_conduction_states_at_300_K_per_cm3": 3e+19, "conduction_bottom_at": "near k = (0.89, 0, 0)", "distance_to_the_next_conduction_band_eV": 0.09, "hole_mass_mₑ": 1.4, "hole_density_of_states_mass_mₑ": 2.5, "effective_density_of_valence_states_at_300_K_per_cm3": 1e+20, "valence_top_at": "Γ", "distance_to_the_next_valence_band_eV": 0.0}, "structure": {"cell": {"a": 7.883}, "sites": [["K", "4a", 0, 0, 0], ["Na", "4c", 0.25, 0.25, 0.25], ["Ca", "4d", 0.75, 0.75, 0.75], ["Sn", "4b", 0.5, 0.5, 0.5]], "relaxed_in": "r²SCAN", "starting_structure": "a calculated one from the Alexandria database"}, "ground_state": {"method": "r²SCAN", "program": "dft", "energy_above_hull_meV_per_atom": 41, "magnetic_order": "none"}, "notes_on_the_results": {"notes": ["Three bands meet at the valence top, to within 5 meV.", "The remaining notes are on the crystal's structure and ground state.", "At its size, the gap in r²SCAN is typically 20 to 40% too narrow, by our tests, and can be under half the real one."]}, "run_times": {"this_property": ["r²SCAN single point with band energies, 7 runs (4 atoms, 4×4×4 k-mesh): from 3 s (bands at 22 k-points) to 17 s (bands at 111 k-points) on 4 vCPUs, summing to 55 s.", "BoltzTraP2, band interpolation and Boltzmann transport (4 atoms, 5 bands, 469 irreducible k-points): 13 s on 4 vCPUs (AMD EPYC).", "Together these used 4.5 vCPU-minutes."]}}